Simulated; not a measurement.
{"formula": "Hg3MnBr8", "space_group": "R-3m", "property": "refractive index and optical absorption", "method": {"name": "r²SCAN+U+rVV10 by independent particles, moved to HSE06's gap, without excitons, local fields, phonons or spin–orbit coupling", "program": "dft", "known_error": "We have no test on magnets, and in our tests on 54 other crystals with direct gaps over 1.2 eV, it missed the refractive index measured below the gap by 3% on average."}, "notes": ["In a magnet one shift for all transitions is crude, and those within an ion's own shell, which colour many such crystals, are missing. Local fields would lower the index and the absorption most for light polarised perpendicular to its layers. In our tests on four layered semiconductors, that index less the one within the layers was 0.2 to 0.6 too high, so a large birefringence may be half the real one, and a small one many times too small or of the wrong sign. If p, d or f levels of Hg form a band edge, spin–orbit coupling mixes them, which can brighten a weak or forbidden transition, though not one that parity forbids, and can shrink the spread between polarisations.", "The onsets share the error of HSE06's gap. We have no test on such magnets, and in our tests on 44 magnetic insulators of 3d metals HSE06 missed the measured gap by 0.7 eV on average.", "The remaining notes are on the crystal's structure and ground state.", "In our tests on five chlorides and bromides, the gap in r²SCAN with a U was up to 1.5 eV too narrow.", "r²SCAN+U+rVV10 can choose the wrong magnetic order, or give one to a crystal that really has none."], "values": {"refractive_index_at_long_wavelengths": 2.15, "electronic_permittivity": 4.61, "refractive_index_at_589_nm": 2.25, "refractive_index_at_589_nm_by_polarisation": {"across c": 2.26, "along c": 2.21}, "birefringence_at_long_wavelengths": 0.05, "birefringence_at_589_nm": 0.053, "abbe_number": null, "onset_of_direct_absorption_at_1_per_μm_eV": 3.2, "onset_above_band_gap_eV": 0.63, "onset_of_direct_absorption_at_10_per_μm_eV": 3.74, "direct_absorption_at_589_nm_per_μm": 0, "efficiency_of_an_ideal_solar_cell_0.5_μm_thick_by_direct_absorption_percent": 2.8}, "structure": {"cell": {"a": 7.995, "c": 18.806}, "sites": [["Hg", "9d", 0.5, 0, 0.5], ["Mn", "3b", 0, 0, 0.5], ["Br", "6c", 0, 0, 0.2512], ["Br", "18h", 0.1603, 0.8397, 0.5832]], "relaxed_in": "r²SCAN+U+rVV10 (U = 1.7 eV on Mn)", "starting_structure": "a calculated one from the Alexandria database"}, "ground_state": {"method": "r²SCAN+U+rVV10", "program": "dft", "energy_above_hull_meV_per_atom": 20, "magnetic_order": "antiferromagnetic"}, "notes_on_the_results": {"notes": ["Every transition is moved up by 0.69 eV, which makes the least direct gap 2.58 eV, as in HSE06. That is also its band gap.", "The transition across r²SCAN+U+rVV10's least direct gap is forbidden or nearly so: its Kane energy 2|p|²/m is under 0.01 eV. The first transition at that point whose mean Kane energy is 1 eV or more lies 0.63 eV higher.", "Direct absorption that is under 1 per μm, but can still matter in a thick piece, begins at the least direct gap of 2.58 eV.", "Some polarisation reaches 1 per μm at 3.15 eV, and at 3.33 eV all of them do, a spread of 0.18 eV. By axis, it is first reached at 3.32 eV across c and 3.15 eV along c.", "Up to 10 eV, the mean ε₂, smoothed by 0.1 eV, has peaks of 8.1 at 5.0 eV, 5.2 at 7.8 eV and 4.9 at 9.6 eV.", "The mean index rises by 0.0859 from 656 to 486 nm, for an Abbe number of 14.5, which doesn't count, since the crystal absorbs at or near those wavelengths.", "Sunlight (AM1.5G) offers 5.3 mA/cm² above the band gap of 2.58 eV, of which a film 500 nm thick on a mirror, with no reflection at its front, absorbs 1.4. With only the radiative loss of a perfect absorber with that gap, a film's efficiency would be 2.8%.", "The remaining notes are on the crystal's structure and ground state.", "The spins lie 7.8 Å or more apart and hardly couple, so they would be paramagnetic at all but the lowest temperatures."]}, "run_times": {"this_property": ["HSE06 single point with band energies (24 atoms, 12 k-points, bands at 6 k-points, spin-polarised): 82 s on 32 vCPUs (Intel Xeon).", "r²SCAN+U+rVV10 single point with independent-particle optics (24 atoms, 64 k-points, 263 bands, k·p interpolation between the k-points, spin-polarised): 4.7 min on 16 vCPUs (Intel Xeon).", "r²SCAN+U+rVV10 single point with independent-particle optics (24 atoms, 64 k-points, 1 k-point for the optics, 55 empty bands, spin-polarised): 84 s on 16 vCPUs (Intel Xeon).", "Together these used 2.4 vCPU-hours."]}}